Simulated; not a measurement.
{"material": "amorphous Mo₅₁Si₄₉", "nominal_atomic_percent": {"Mo": 51.0, "Si": 49.0}, "how_its_cells_were_made": "The learned potential PET-MAD-S 1.6 cooled 6 melts of about 100 atoms (starting temperature 2000 to 2300 K) at 22 to 26 K/ps, with its pressure corrected to DFT's, to 45% of their starting temperature, and then to 300 K in a few ps. VASP, in r²SCAN at one k-point, without spin, then relaxed each glass's atoms and volume at 0 K. So fast a quench leaves more disorder than a real glass has, and the composition may really crystallise or unmix.", "cells": 5, "density": {"method": "The volume that VASP's r²SCAN gave after the learned potential's quench.", "known_error": "Against 31 measured amorphous metals it was 3% high on average, and its root-mean-square error in a change was 9%.", "g_per_cm3": 7.17}, "resistivity": {"method": "Calculated by the Kubo–Greenwood formula, in r²SCAN without spin, by our plane-wave PAW DFT code, at 500 eV on a shifted 3×3×3 mesh. The formula's delta function is broadened to a half-width of 0.1 eV at 1/e of its height. The cells' conductivities are averaged over the axes and then over the cells. The structure is VASP's relaxed one, with no thermal motion, so the temperature enters only by the Fermi function. Spin–orbit coupling, localisation beyond the cell, and a real sample's impurities, voids and surfaces are left out.", "known_error": "It narrowly missed our bar on 93 measured amorphous metals with under 40% of Mn, Fe and Co. It was about 10% low on average, and the root-mean-square error of the logarithm was 26% (32% among films), against 53% for one constant. By a split made afterwards, the 71 that are based on transition metals give 21% against 28%, with 83% of clearly different pairs in the right order, where our bar is 85%. All ten that measure over 300 µΩ cm came out at 0.4 to 0.7 of that. Only one of the 93 held nitrogen, and none was a boride or phosphide of an early transition metal.", "numerical_tests": "In tests on other cells, a 4×4×4 mesh moved seven resistivities by −2 to +7%. In PBEsol, 200 atoms moved three glasses' by about 1%, and raised a better conductor's by 19%. Our own sum on VASP's matrix elements agreed within 3% in three cells, in r²SCAN and PBEsol.", "cautions": ["Some of these results are doubtful; see the notes after them."], "at_300_k_microohm_cm": 205.0, "its_standard_error_over_the_cells": 10.0, "by_cell_microohm_cm": {"1": 229.0, "2": 248.0, "3": 188.0, "4": 195.0, "5": 181.0}, "at_other_broadenings_microohm_cm": {"0.05 eV": 215.0, "0.2 eV": 199.0, "0.4 eV": 190.0}, "notes_on_the_results": {"cautions": ["In cells 1, 2 and 5, the program found no broadening at which the conductivity is level at 300 K.", "The ten checked alloys that were calculated at over 200 µΩ cm came out at 0.5 to 1.4 of their measured values, and mostly too low."]}}, "thermal_conductivity": {"method": "The electrons' part is from the same Kubo–Greenwood sums, in r²SCAN without spin, by our plane-wave PAW DFT code. The vibrations' part is by the harmonic theory of Allen and Feldman, in r²SCAN without spin, by our plane-wave PAW DFT code. That relaxed the atoms of cells 1 and 2 again, and found the force constants by perturbation theory, at 500 eV and Γ with the levels smeared by 0.2 eV. They were interpolated to 4×4×4 wavevectors, and the theory's delta function was given a standard deviation of 0.72 meV. The structure is frozen at every temperature. Anharmonicity and the long free paths of sound waves are left out.", "known_error": "It failed our check on 17 totals from laboratories, with a root-mean-square error of the logarithm of 44%, against 42% for a guess from one resistivity for all. Without one paper's three Fe–Sn films, whose values are indirect, those are 27 and 39%. By a split made afterwards, the seven non-magnetic ones, all bulk glasses of Zr or Pd, give 9 and 15%, but are too few to judge by. The electrons' part has the resistivity's error. In five non-magnetic glasses the vibrations' part was 0.4 to 0.8 of what the measured total leaves after the Wiedemann–Franz law. Only room temperature was compared.", "total_at_300_k_w_per_m_k": 4.23, "electrons_part_at_300_k_w_per_m_k": 3.58, "their_lorenz_number_v2_per_k2": 2.45e-08, "vibrations_part_at_300_k_w_per_m_k": 0.65, "total_by_temperature_w_per_m_k": {"100 K": 1.66, "150 K": 2.35, "200 K": 3.0, "250 K": 3.62, "300 K": 4.23, "400 K": 5.45, "500 K": 6.68, "600 K": 7.93}}, "thermopower": {"method": "The same Kubo–Greenwood sums, in r²SCAN without spin, by our plane-wave PAW DFT code.", "known_error": "It isn't converged in the mesh or the broadening, and halving or doubling that flipped its sign in about a third of 270 alloys. In three papers' nine glasses, eight of them based on Ca or Ga, its sign was right, and its root-mean-square error was 4 µV/K, against 6 for guessing zero. It didn't follow their changes with composition.", "at_300_k_microvolt_per_k": 3.1, "its_standard_error_over_the_cells": 1.0, "at_other_broadenings_microvolt_per_k": {"0.05 eV": 2.5, "0.2 eV": 1.7}}, "density_of_states": {"method": "Our sums over the same levels, in r²SCAN without spin, by our plane-wave PAW DFT code, each broadened by exp(−x²/s²) with s = 0.15 eV, and counting both spins.", "known_error": "It wasn't checked against measurements. A measured Sommerfeld coefficient is larger than the bare one, by the electrons' coupling to vibrations and spins.", "at_the_fermi_level_per_ev_and_atom": 0.54, "bare_sommerfeld_coefficient_mj_per_k2_and_mole_of_atoms": 1.3, "by_depth_below_the_fermi_level_per_ev_and_atom": {"0.5 eV": 0.59, "1 eV": 0.62, "1.5 eV": 0.66, "2 eV": 0.75, "2.5 eV": 0.8, "3 eV": 0.83, "3.5 eV": 0.76, "4 eV": 0.7, "4.5 eV": 0.61, "5 eV": 0.52, "5.5 eV": 0.43, "6 eV": 0.36, "6.5 eV": 0.18, "7 eV": 0.09, "7.5 eV": 0.17, "8 eV": 0.21}}, "thermodynamics": {"method": "Our harmonic sums over the modes of cells 1 and 2, in r²SCAN without spin, by our plane-wave PAW DFT code, at constant volume and with no part for electrons or spins.", "known_error": "They weren't checked against measurements. They leave out anharmonicity, expansion, the glass transition and the configurational entropy.", "heat_capacity_j_per_g_k": {"100 K": 0.179, "150 K": 0.257, "200 K": 0.303, "250 K": 0.331, "300 K": 0.349, "400 K": 0.369, "500 K": 0.379, "600 K": 0.384}, "vibrational_entropy_at_300_k_j_per_k_and_mole_of_atoms": 25.7, "zero_point_energy_mev_per_atom": 45.6}, "notes_on_the_results": {"remarks": ["One melt gave no relaxation. The relaxation stalled."]}, "run_times": ["r²SCAN ground state and Kubo–Greenwood sums in our DFT code, 5 runs (100 atoms): 90 to 155 s each on 16 vCPUs (AMD EPYC).", "r²SCAN relaxation, perturbation theory and Allen–Feldman sums in our DFT code, 2 runs (100 atoms): 442 to 455 s each on 16 vCPUs (AMD EPYC)."]}